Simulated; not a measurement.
{"property": "XPS core-level shifts at a defect", "host": "hafnon, HfSiO₄", "formula": "HfSiO4", "space_group": "I4_1/amd", "defect": "F on a site of O next to a vacancy of O", "symbol": "F_O–v_O(-1)", "charge": -1, "series": ["Core-level shifts of F in hafnon, HfSiO₄", "Core-level shifts of the host's atoms around a guest on a site of O next to a vacancy of O in hafnon, HfSiO₄"], "method": "Every value is calculated by DFT, and not measured, in the plane-wave PAW program VASP 6.6.1. The cell has 180 sites, on a lattice from r²SCAN in our DFT code, with one mean-value k-point, a cutoff of 410 eV and the PAW files F, Hf_sv_GW, O and Si_GW. The start is the lowest state of this charge in an earlier search of many sites, shapes and spins, in r²SCAN and HSE06. Its relaxation is in the meta-GGA r²SCAN, as a closed shell. That state's bonds, charges and core levels are used to choose at most three atoms, within 5.5 Å of the defect. On that structure, r²SCAN, the screened hybrid HSE06 and the GGA PBEsol give each one's binding energy as the difference of two total energies (ΔSCF), without and with a whole core hole. Its electron leaves the cell, the valence electrons relax, and the atoms and the other core electrons are held. The hole has no spin, and there is no spin–orbit coupling. Such an energy holds a constant of the PAW file, so only its shift is given, from a reference in the same supercell. Our own code aligns each cell with the perfect one by its far atoms' core levels, and takes out the potential of a charged defect's images, as Kumagai and Oba's point charges (Phys. Rev. B 89, 195205) in the crystal's calculated static permittivity. Bader charges are from critic2, with the smooth valence density summed in the whole density's basins, so they can differ from all-electron ones. The warm-ups start from neutral atoms' density, which in a charged cell draws a harmless warning from VASP's mixer (BRMIX).", "definitions": "A positive shift is to a higher binding energy. It's that between two peaks of one sample, with one Fermi level, in the limit of few defects. A defect that moves the Fermi level also moves all the peaks together, which isn't counted. A charged defect's own potential is counted, with no screening by free carriers or by a nearby defect of the other sign. The initial-state part is from the Kohn–Sham core level in the ground state, and the screening part is the rest, which is negative where the electrons screen the hole better than at the reference. The final state is the one that an SCF with a closed shell reached, and there are no satellites, widths or intensities. Few atoms lie beside a dilute defect, so a shift doesn't show that its peak could be seen. A small v is a vacancy.", "lab_check": "This method missed its lab check, whose mark was a mean miss of 25%. On 36 shifts of a host's atom with one or two known bonds changed, r²SCAN's mean miss was 0.63 eV, or 56% of the measured shifts' mean size (59% in HSE06 and 52% in PBEsol). Of the 34 that were measured at 0.3 eV or more, it gave 33 the right sign and 1 almost no shift, but it gave the smaller shift of Si–H in silicon the wrong sign. All are lines of O, C, Si, Ge or As, so no metal's line was checked, and none was measured at a lone defect in a bulk crystal. They are of the same bond at a surface, at an interface or in a film, where its strain, screening and charge differ. Our shift was too large in 13 of the 14 where our defect was charged (mostly O–H), and too small in 15 of the 22 where it was neutral. On 6 shifts between two forms of a guest, mostly in heavily doped or implanted samples, r²SCAN's mean miss was 2.55 eV (89%), with every sign right. Most of that miss is from two shifts in SiO₂ between forms of opposite charge, which it made about 2.5 times too large.", "known_error": "In our tests in r²SCAN, a cell about twice as large moved 35 shifts at 16 charged defects by a mean 0.02 eV (1.5% of their mean size) and at most 0.08, and 12 shifts at 6 neutral ones by a mean 0.04 eV (6%) and at most 0.15, at a deep defect in silicon. A cutoff of 600 eV with harder PAW files for the light elements moved 20 shifts by a mean 0.01 eV (0.7%). Like atoms' core levels in the perfect cells differ by up to 0.04 eV, and mostly by under 0.01, so a shift of under 0.1 eV means little. Searching 61 defects again, with three times the random moves, found a lower state at 7 of their 183 stable charges (4%).", "notes": ["In our tests on a few gas molecules, this PAW file for Hf, with its frozen core, made Hf 4f shifts from the HfO₂ molecule's line about 0.3 eV (19%) larger than all-electron ΔSCF's in PySCF."], "lines": [{"line": "F 1s", "atom": "F1", "which": "the defect's own F", "neighbours_in_r²SCAN": "2 Hf at 2.06 to 2.21 Å, 1 O at 2.38 Å and 1 Si at 2.59 Å", "Bader_charge_in_r²SCAN_e": -0.77, "against": "the line of F_O(+1) in the same crystal", "shift_eV": {"r²SCAN": -3.6, "HSE06": -3.63, "PBEsol": -3.42}, "agreement_between_methods": "The three methods agree on the sign. They span 0.21 eV, or 6% of their mean size.", "parts_in_r²SCAN_eV": {"initial_state": -3.02, "screening": -0.58}, "alignment_and_images_included_in_r²SCAN_eV": -0.57, "reference_sites_in_r²SCAN": [{"neighbours": "1 Si at 1.68 Å and 2 Hf at 2.28 to 2.52 Å", "Bader_charge_e": -0.86}]}, {"line": "Hf 4f", "atom": "Hf5", "which": "the Hf whose bonds the defect changes most, or one of several such, which is on or near a site of its own, 2.2 Å from the nearest part of the defect", "neighbours_in_r²SCAN": "6 O at 2.09 to 2.31 Å and 1 F at 2.21 Å", "Bader_charge_in_r²SCAN_e": 2.58, "against": "the line of Hf in the perfect crystal", "shift_eV": {"r²SCAN": -1.04, "HSE06": -1.03, "PBEsol": -0.91}, "agreement_between_methods": "The three methods agree on the sign. They span 0.13 eV, or 13% of their mean size.", "parts_in_r²SCAN_eV": {"initial_state": -0.43, "screening": -0.61}, "alignment_and_images_included_in_r²SCAN_eV": -0.29, "reference_sites_in_r²SCAN": [{"neighbours": "8 O at 2.12 to 2.26 Å", "Bader_charge_e": 2.74}]}, {"line": "O 1s", "atom": "O21", "which": "of the O at and around the defect, the one with the largest initial-state shift, which is on or near a site of its own, 4.8 Å from the nearest part of the defect", "neighbours_in_r²SCAN": "1 Si at 1.75 Å and 2 Hf at 2.10 to 2.21 Å", "Bader_charge_in_r²SCAN_e": -1.43, "against": "the line of O in the perfect crystal", "note": "With the hole the far atoms feel only part of the charge that they do of a hole in the perfect crystal (56% in r²SCAN). So some charge may have fallen towards that hole, or another final state may lie close by, and this shift is less sure.", "shift_eV": {"r²SCAN": -1.15, "HSE06": -1.16, "PBEsol": -1.06}, "agreement_between_methods": "The three methods agree on the sign. They span 0.10 eV, or 9% of their mean size.", "parts_in_r²SCAN_eV": {"initial_state": -0.86, "screening": -0.29}, "alignment_and_images_included_in_r²SCAN_eV": -0.25, "reference_sites_in_r²SCAN": [{"neighbours": "1 Si at 1.62 Å and 2 Hf at 2.12 to 2.26 Å", "Bader_charge_e": -1.48}]}], "structure_in_r²SCAN": {"shape": "One F lies on a 3-fold site of O, with 2 Hf at 2.06 to 2.21 Å, 1 O at 2.38 Å and 1 Si at 2.59 Å. A 3-fold site of O is empty, 2.55 Å from the F. Of the host's other atoms, these have drawn together: Hf–Si from 3.61 to 2.84 Å and Si–Si from 3.61 to 2.53 Å.", "largest_force_eV_per_Å": 0.03, "triplet_above_the_closed_shell_at_this_structure_and_k_point_eV": 1.39, "nearest_and_most_shifted_atoms": {"columns": "atom, x, y and z (Å from the defect's middle), Bader charge (e), and initial-state shift (eV; F 1s, Hf 4f, O 1s and Si 2p) from its own site in the perfect crystal, or for one of the defect's own atoms from its reference", "rows": ["F1 0.000 1.276 -0.037 -0.77 -3.02", "Si2 0.001 -0.991 1.223 +0.85 -1.70", "Hf3 0.001 3.298 -0.408 +2.74 -0.20", "Hf4 -0.001 -3.376 -0.317 +2.61 -0.15", "Hf5 -0.002 -0.041 -1.815 +2.58 -0.43", "O6 -0.007 2.033 -2.296 -1.49 -0.30", "O7 -0.001 -2.123 -2.204 -1.50 -0.08", "O8 -1.207 -0.221 2.171 -1.45 -0.64", "O9 1.210 -0.225 2.172 -1.45 -0.64", "O10 -1.211 3.243 1.504 -1.48 -0.22", "O11 1.214 3.242 1.505 -1.48 -0.22", "O12 2.061 -0.057 -1.435 -1.49 -0.19", "O13 -2.059 -0.050 -1.437 -1.49 -0.21", "O14 2.077 3.236 -0.805 -1.48 -0.19", "O15 -2.076 3.254 -0.807 -1.48 -0.20", "O16 -2.066 -3.331 -0.796 -1.49 -0.20", "O17 1.297 -3.645 1.540 -1.47 -0.69", "O18 -1.298 -3.646 1.538 -1.47 -0.69", "Si19 -0.001 -3.184 2.483 +2.92 -0.57", "O20 -0.004 -2.145 3.791 -1.45 -0.50", "O21 -0.001 -4.487 3.655 -1.43 -0.86"]}, "references": {"F_O(+1)": "One F lies on a 3-fold site of O, with 1 Si at 1.68 Å and 2 Hf at 2.28 to 2.52 Å."}, "primitive_cell_Å": ["3.2906 3.2906 2.9854", "-3.2906 -3.2906 2.9854", "3.2906 -3.2906 -2.9854"], "supercell_matrix": [[3, 1, 1], [-1, 0, 2], [-2, -3, -2]], "nearest_image_Å": 13.7}, "run_times": ["r²SCAN relaxation in VASP, with core levels and a triplet's single point, 2 runs (179 to 180 atoms): 782 to 2,757 s each on 16 vCPUs (AMD EPYC).", "r²SCAN relaxation of the perfect cell in VASP, with core levels (180 atoms): 632 s on 16 vCPUs (AMD EPYC).", "r²SCAN single point in VASP, and its Bader charges in critic2, 3 runs (179 to 180 atoms): 324 to 389 s each on 16 vCPUs (AMD EPYC, Intel Xeon).", "r²SCAN single points without a core hole and with each, in VASP, from a semilocal warm-up, 4 runs (179 to 180 atoms): 662 to 1,454 s each on 16 vCPUs (AMD EPYC, Intel Xeon).", "HSE06 single point without a core hole, in VASP, from a semilocal warm-up, 3 runs (179 to 180 atoms): 2,111 to 2,858 s each on 16 vCPUs (AMD EPYC).", "HSE06 single point with a core hole, in VASP, from a semilocal warm-up, 6 runs (179 to 180 atoms): 2,060 to 4,869 s each on 16 vCPUs (AMD EPYC, Intel Xeon).", "PBEsol single points without a core hole and with each, in VASP, from a semilocal warm-up, 4 runs (179 to 180 atoms): 298 to 907 s each on 16 vCPUs (AMD EPYC).", "PBEsol single point without a core hole, in VASP, from a semilocal warm-up (180 atoms): 259 s on 16 vCPUs (AMD EPYC)."]}